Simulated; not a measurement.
{"formula": "La8RuPd2", "space_group": "C2/m", "property": "Bader charges", "method": {"name": "r²SCAN, with Bader's analysis of the density", "program": "our DFT code", "known_error": "In our tests on over 100 crystals, our DFT code's and VASP's mean charges of an element differed by 0.01 e in the median, and by about 0.3 e at most, in perchlorates, where our DFT code's match a calculation with all the electrons."}, "notes": ["Sites are numbered by element in the order of the structure's list, and are given only where an element's atoms differ by 0.05 e or more.", "A Bader charge is not an oxidation state: in a salt it's usually smaller, and in an alloy it also counts how the atoms share the space.", "Our own script averages the atoms' charges, and gives any maximum of the density on a bond between two like atoms of a non-metal or metalloid to those atoms."], "caution": "Some of these results are doubtful; see the notes after them.", "values": {"mean_charges_e": null}, "structure": {"cell": {"a": 19.207, "b": 4.041, "c": 9.255, "beta": 93.67}, "sites": [["La", "4i", 0.0946, 0, 0.5334], ["La", "4i", 0.1493, 0, 0.9767], ["La", "4i", 0.2765, 0, 0.6648], ["La", "4i", 0.4888, 0, 0.793], ["Ru", "2a", 0, 0, 0], ["Pd", "4i", 0.333, 0, 0.2649]], "relaxed_in": "r²SCAN", "starting_structure": "a calculated one from the Alexandria database"}, "ground_state": {"method": "r²SCAN", "program": "our DFT code", "energy_above_hull_meV_per_atom": 51, "magnetic_order": "ferromagnetic", "kind_of_order_is_decided_in_this_method": false}, "notes_on_the_results": {"notes": ["A run for this analysis departs from the ground state's: a moment differs by 0.60 μB. So one of the two isn't converged, or they are in different states. For that reason its figures, which follow, don't count as the crystal's values.", "Bader charges, in e, as each element's mean: La +0.68, Ru −1.78 and Pd −1.82.", "Where an element's atoms differ, their charges by site are: La1 +0.40, La2 +1.02, La3 +0.50 and La4 +0.80.", "The atoms' regions have mean volumes, in Å³, of: La 32.8, Ru 30.2 and Pd 32.9.", "The remaining notes are on the crystal's structure and ground state.", "The magnetic order is undecided, since a rougher run with opposed spins, which are slight within the atomic spheres, ended near or below parallel spins and wasn't followed up. DFT often gives a metal weak moments that the real one lacks, so this one's may not be real."]}, "run_times": {"this_property": ["Our DFT code, r²SCAN single point with Bader charges, 2 runs (11 atoms, 240 k-points, spin-polarised): 2.6 to 3.7 min each on 16 vCPUs (AMD EPYC)."]}}